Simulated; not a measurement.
{"formula": "Sc5HfAl3", "space_group": "P6_3/mcm", "property": "electric field gradients and quadrupole couplings", "method": {"name": "r²SCAN", "program": "dft", "known_error": "These runs use the DFT code's usual PAW data, as the ground state did."}, "notes": ["The gradients are for atoms at rest. Vzz is the tensor's principal value of largest size. A coupling is the size of eQVzz/h, for the isotope's tabulated quadrupole moment Q (Stone, IAEA, INDC(NDS)-0833, 2021). A site's number counts its element's sites in the structure's order.", "Spin–orbit coupling is left out, which can move the gradients at and beside Hf. In our tests it moved some heavy elements' by next to nothing, and Bi's in Bi₂Se₃ by over half."], "caution": "Some of these results are doubtful; see the notes after them.", "structure": {"cell": {"a": 8.438, "c": 6.108}, "sites": [["Sc", "4d", "1/3", "2/3", 0], ["Sc", "6g", 0.3336, 0, 0.25], ["Hf", "2b", 0, 0, 0], ["Al", "6g", 0.6699, 0, 0.25]], "relaxed_in": "r²SCAN", "starting_structure": "a calculated one from the Alexandria database"}, "values": {"sites": {"Sc1": {"Vzz_1e21_V_per_m2": -1.77, "asymmetry": 0.0, "isotope": "45Sc", "quadrupole_coupling_size_MHz": 9.43, "highest_NQR_line_MHz": 2.02}, "Sc2": {"Vzz_1e21_V_per_m2": -1.72, "asymmetry": 0.28, "isotope": "45Sc", "quadrupole_coupling_size_MHz": 9.16, "highest_NQR_line_MHz": 1.95}, "Hf": {"Vzz_1e21_V_per_m2": -11.8, "asymmetry": 0.0, "isotope": "177Hf", "quadrupole_coupling_size_MHz": 959, "highest_NQR_line_MHz": 206}, "Al": {"Vzz_1e21_V_per_m2": 0.8, "asymmetry": 0.02, "Vzz_axis": "along c (towards a neighbouring Sc)", "isotope": "27Al", "quadrupole_coupling_size_MHz": 2.85, "highest_NQR_line_MHz": 0.856}}}, "ground_state": {"method": "r²SCAN", "program": "dft", "energy_above_hull_meV_per_atom": 19, "magnetic_order": "ferrimagnetic", "kind_of_order_is_decided_in_this_method": false}, "notes_on_the_results": {"notes": ["Among the atoms of Al, Vzz lies along 3 different directions.", "By Löwdin's projections in the DFT code, Al's p orbital along the axis of Vzz holds 0.92 electrons, and the two across it 0.97 each on average. These counts move charge from anions to cations, so they compare only between sites with like neighbours, and to about 0.03 electron. In our tests an imbalance of under 0.2 electron followed the gradient poorly.", "At Sc1, Sc2 and Hf, a coarser mesh of k-points may change the gradient by up to a quarter, or by 0.04 × 10²¹ V/m² where it is small.", "The gradients are those of the magnetic state, whose order, uneven filling of the orbitals or slight distortion can give a site a gradient or an asymmetry that the structure's symmetry forbids. Where it makes a site's atoms differ, the largest is given. Vzz runs from −1.77 to −1.67 at Sc1 and from −11.8 to −11.3 at Hf. An NQR line leaves out the hyperfine field of that order, which would split it.", "The remaining notes are on the crystal's structure and ground state.", "The magnetic order is undecided, since the lowest states are too close to rank with confidence. DFT often gives a metal weak moments that the real one lacks, so this one's may not be real."]}, "run_times": {"this_property": ["r²SCAN single point with electric field gradients (18 atoms, 588 k-points, spin-polarised): 3.3 min on 16 vCPUs (Intel Xeon).", "r²SCAN single point with electric field gradients on a coarser k-mesh as a check (18 atoms, 288 k-points, spin-polarised): 6.4 min on 4 vCPUs (Intel Xeon).", "r²SCAN single point (18 atoms, 288 k-points, spin-polarised): 2.2 min on 16 vCPUs (AMD EPYC).", "Together these used 1.9 vCPU-hours."]}}